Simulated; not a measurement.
{"formula": "AlTi4Se4S4", "space_group": "F-43m", "property": "orbital make-up of the electronic states", "method": {"name": "r²SCAN, with Löwdin's projections of the states", "program": "our DFT code", "known_error": "In our tests on 61 crystals, our DFT code and VASP agreed within 0.05 eV on a centre and 1 point on a share nine times in ten, but another choice of orbitals often changes a share by 10 to 60% of itself, and typically moves a centre by 0.1 eV, or by 0.3 for an early metal's d and 0.7 for a metal's p."}, "notes": ["Our DFT code projects the states on free atoms' orbitals, made orthogonal by Löwdin's method, and our own script averages over energy, so counts and shares are approximate.", "A shell's centre is the mean energy of the middle 80% of its filled states, over all its element's atoms, and its marks are the means around their 10% and 90% points. Its count includes its share of the bonds, so a formally empty shell has one too.", "Energies are from the valence-band top, and states are counted down to −17 eV. A shell may have gaps between its marks, so its centre is a mean and needn't be a level. Weight in a distant band can pull a mark far out, and the centre too.", "The shares of the highest filled and the lowest empty state are means over any states that are degenerate with them. Those within 0.3 eV can differ, since a flatter band nearby can outweigh that state.", "The rest of the states lies in shells that aren't named, such as most elements' outer s, or in no orbital, as between the atoms. Most metals' empty p shells aren't projected on, so their neighbours' counts and shares take in part of that weight.", "These states are calculated without spin–orbit coupling, which would split Se 4p.", "The remaining notes are on the crystal's structure and ground state.", "r²SCAN can choose the wrong magnetic order, or give one to a crystal that really has none."], "caution": "The crystal's structure or ground state is in some doubt; see the notes after the results.", "structure": {"cell": {"a": 10.361}, "sites": [["Al", "4a", 0, 0, 0], ["Ti", "16e", 0.3924, 0.3924, 0.3924], ["Se", "16e", 0.1329, 0.1329, 0.1329], ["S", "16e", 0.6208, 0.6208, 0.6208]], "relaxed_in": "r²SCAN", "starting_structure": "a calculated one, made by putting other elements into a structure from the Materials Project or the Crystallography Open Database and relaxing it with the learned potential PET-OMat"}, "values": {"filled_shells": {"Al 3p": {"electrons_per_atom": 1.6, "centre_eV": null, "lower_mark_eV": null, "upper_mark_eV": -2.5}, "Ti 3d": {"electrons_per_atom": 2.7, "centre_eV": -2.82, "lower_mark_eV": null, "upper_mark_eV": -0.2}, "Se 4p": {"electrons_per_atom": 4.7, "centre_eV": -3.25, "lower_mark_eV": -5.5, "upper_mark_eV": -1.7}, "S 3p": {"electrons_per_atom": 4.5, "centre_eV": -3.6, "lower_mark_eV": -4.9, "upper_mark_eV": -2.1}}, "shares_within_0.3_eV_of_the_valence_band_top_percent": {"Ti 3d": 83, "S 3p": 9, "Se 4p": 5, "the rest": 3}, "shares_within_0.3_eV_of_the_conduction_band_bottom_percent": {"Ti 3d": 88, "S 3p": 6, "Se 4p": 2, "Al 3p": 1, "the rest": 3}, "shares_of_the_highest_filled_state_percent": {"Ti 3d": 79, "S 3p": 16, "Se 4p": 4, "the rest": 2}, "shares_of_the_lowest_empty_state_percent": {"Ti 3d": 84, "S 3p": 5, "Al 3p": 2, "Se 4p": 2, "the rest": 7}}, "ground_state": {"method": "r²SCAN", "program": "our DFT code", "energy_above_hull_meV_per_atom": 12, "magnetic_order": "antiferromagnetic"}, "notes_on_the_results": {"notes": ["Part of Al 3p lies far down, among the s bands, which pull its lower mark down to −13.6 eV, and can pull its centre too, which comes out at −7.11 eV, so neither is given as a value.", "Part of Ti 3d lies far down, among the s bands, which pull its lower mark down to −7.2 eV, so that isn't given as a value.", "The remaining notes are on the crystal's structure and ground state.", "Calculated moments can open a gap as narrow as this crystal's in one that is really a metal, as r²SCAN's do in TaSe₂, though a real gap may also be wider."]}, "run_times": {"this_property": ["Our DFT code, r²SCAN single point with density of states (26 atoms, 48 k-points, 384-point k-mesh for the density of states, spin-polarised): 99 s on 16 vCPUs (AMD EPYC)."]}}